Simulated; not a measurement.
{"formula": "Sc5P4S", "space_group": "I4/m", "property": "plasma frequency and Fermi velocity", "method": {"name": "r²SCAN", "program": "The DFT code and BoltzTraP2 26.3.1", "known_error": "In our tests on 28 metals, its plasma frequencies missed the measured ones by 13% in the median and were mostly too high, most of all in the magnets Fe and FeSn, at 1.7 and 2.6 times the measured."}, "notes": ["BoltzTraP2 interpolated the bands from 414 irreducible k-points. The sums over the Fermi surface are at 300 K, without spin–orbit coupling. The plasma frequency is Drude's, unscreened. All electrons are taken to have one mean free path λ, which isn't calculated. Correlations that make electrons heavier are left out."], "structure": {"cell": {"a": 8.378, "c": 5.292}, "sites": [["Sc", "2a", 0, 0, 0], ["Sc", "8h", 0.1961, 0.3983, 0], ["P", "8h", 0.1008, 0.7013, 0], ["S", "2b", 0, 0, 0.5]], "relaxed_in": "r²SCAN", "starting_structure": "a calculated one from the Alexandria database"}, "values": {"plasma_frequency_eV": 3.62, "rms_fermi_velocity_1e5_m_per_s": 7.03, "resistivity_times_mean_free_path_1e-16_ohm_m2": 26.7, "lowest_plasma_frequency_eV": 3.55, "highest_plasma_frequency_eV": 3.75, "resistivity_times_mean_free_path_along_best_axis_1e-16_ohm_m2": 24.6, "resistivity_times_mean_free_path_along_worst_axis_1e-16_ohm_m2": 27.9}, "ground_state": {"method": "r²SCAN", "program": "dft", "energy_above_hull_meV_per_atom": 0, "magnetic_order": "none"}, "notes_on_the_results": {"notes": ["The plasma frequency is 3.55 eV in the ab plane and 3.75 along c, with a root mean square of 3.62. On their own k-mesh, these sums have 0.19 states per eV and atom at the Fermi level.", "The resistivity times λ is 27.9 × 10⁻¹⁶ Ω m² in the ab plane and 24.6 along c, with a harmonic mean of 26.7."]}, "run_times": {"this_property": ["r²SCAN single point with band energies (10 atoms, 256 k-points, bands at 60 k-points): 16 s on 4 vCPUs (AMD EPYC).", "r²SCAN single point with band energies, 4 runs (10 atoms, 256 k-points): from 10 s (bands at 320 k-points) to 12 s (bands at 168 k-points) on 16 vCPUs (AMD EPYC), summing to 43 s.", "BoltzTraP2, band interpolation and Boltzmann transport, 3 runs (10 atoms, 7 bands): from 8 s (60 irreducible k-points) to 8 s (414 irreducible k-points) on 4 vCPUs (Intel Xeon), summing to 24 s.", "Together these used 14 vCPU-minutes."]}}